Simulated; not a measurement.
{"material": "amorphous SiO₂/largely crystalline HfO₂ with an oxide layer of 50% Al and 50% In", "family": "dipole layers between amorphous silica and largely crystalline hafnia", "design": {"dopant": "Al", "codopant": "In", "share": 50}, "added_cations_1e14_per_cm2": {"Al": 3.63, "In": 3.63}, "method": "Learned potentials made this structure. NEP89 quenched the two films, and PET-MAD relaxed them, and then, with every mass set to 25 u, melted the middle of the stack at 5000 K, held it at 3200 K for 4.5 ps, cooled it to 1400 K in 9 ps and then to 100 K, and relaxed it. r²SCAN at 500 eV (PAW, Γ point, dipole correction) then relaxed it for up to 12 steps, towards 0.12 eV/Å. Atoms tagged 0 stayed where the potentials put them, and those tagged 2 moved as one body. The undoped stacks' and crystalline oxides' values were calculated beforehand in the DFT code, with the same PAW files. A threshold shift is the vacuum step of a blank, which is the same stack with a layer of HfO₂, less this stack's.", "check_against_measurements": "This method missed its check: for six elements, differences between mean shifts were 0.32 V off, where 0.25 was allowed and predicting no change gives 0.44. That supports a large change's direction, and not its size. The other quantities are unchecked. Measured with Al alone, in other stacks: +40 mV for each 10¹⁴/cm² (Suarez-Segovia et al., IEEE Electron Device Letters), and +0.12 V for 0.56 nm of its oxide (Zheng et al., IEEE Transactions on Electron Devices, 2022). No measured shift was compared for In.", "limits": "There is no silicon channel, gate metal or fixed charge, and the layer was put at the interface by hand. The potentials have no explicit long-range electrostatics. PET-MAD's energies favour large dipoles more than r²SCAN's do, so it probably exaggerates differences between layers. The slab's free faces can set its gap. The melt's height is fixed by an assumed volume for each oxide, which the added thickness mostly repeats.", "note": "This is one small glass. Its step scatters from glass to glass by 0.6 to 1.2 V, depending on the layer, so only the mean of many is a prediction. A state's shares are as the DFT code divides it among the atoms, and another division would give other shares.", "zero_of_the_shifts": "The blank only adds HfO₂ to HfO₂, which should shift nothing, yet its vacuum step lies 0.26 ± 0.05 V from that of the stack with no layer, for an unknown cause. So the zero of these shifts is unsure by about that much, and those from the blank were mostly more negative than the measured ones.", "threshold_shift_of_all_cells_V": {"mean": 0.037, "standard_error": 0.075, "cells": 128, "mean_from_the_stack_with_no_layer": 0.302}, "r2SCAN": {"vacuum_step_hafnia_less_silica_eV": -1.264, "slab_gap_eV": 2.336, "highest_filled_state_shares": {"O": 0.95, "Si": 0.01, "Hf": 0.01, "Al": 0.03, "In": 0.01}, "lowest_empty_state_shares": {"O": 0.52, "Si": 0.04, "Hf": 0.01, "Al": 0.02, "In": 0.4}, "threshold_shift_V": -0.105, "largest_force_left_eV_per_angstrom": 0.087, "dopants": {"Al": {"effective_coordination_number": 3.86, "oxygen_bond_angstrom": 1.751, "share_of_its_oxygens_on_Si": 0.53, "share_of_its_oxygens_on_Hf": 0.4}, "In": {"effective_coordination_number": 4.14, "oxygen_bond_angstrom": 2.096, "share_of_its_oxygens_on_Si": 0.73, "share_of_its_oxygens_on_Hf": 0.2}}, "Si_O_Si_bridges": 39, "oxygens_on_one_Si": 18, "O_O_bonds": 0}, "structure_from_the_learned_potentials": {"cell_angstrom": [10.5, 10.5, 29.0], "elements": "O O Si O O O O Si Si O O Si O O O Si O O Si Si Si O O Si O O O Si O O Si Si O O O O O Si Si O O O Si Si O O Si O O Si O O O O O O O O O Si O Si Si O O O O Si Si O O Si Hf O O O Hf Hf O O O Hf O Hf O Hf Hf O O Hf Hf O O O O Hf O O O O Hf Hf O Hf Hf O O O O O O O O O Hf Hf Hf Hf O O O O O Hf O O Hf O O O O Hf O O O Hf Hf O O O Hf O O O Al O O Al Al O O O In In O O O Al O In In O O O", "tags": "10001011101011000110110111110011001110110101000100010101111001010000100011221212111121222222212221121212211211221112122212211111111212221122122111111111111111111111", "positions_angstrom": [[9.617, 5.537, 12.74], [0.514, 7.755, 8.175], [7.578, 5.099, 6.214], [5.448, 2.96, 7.568], [9.593, 1.651, 11.484], [6.96, 9.418, 5.997], [1.61, 6.415, 13.931], [2.51, 5.051, 13.787], [2.931, 0.386, 9.785], [1.35, 4.02, 5.629], [5.632, 2.912, 14.718], [0.034, 3.964, 6.614], [1.625, 1.201, 10.44], [1.132, 9.032, 13.929], [3.249, 5.728, 5.86], [6.077, 6.374, 8.467], [7.47, 6.648, 5.64], [10.052, 5.966, 10.094], [0.713, 2.0, 11.541], [3.808, 7.034, 6.624], [8.248, 2.492, 11.343], [7.384, 1.988, 10.113], [5.039, 7.69, 5.795], [10.436, 9.23, 15.078], [3.009, 5.116, 12.105], [7.62, 9.971, 10.568], [7.352, 2.636, 12.756], [5.788, 6.689, 11.353], [6.71, 7.757, 7.901], [0.316, 5.029, 7.805], [7.862, 0.562, 9.421], [5.833, 2.086, 13.363], [4.504, 6.445, 7.998], [2.979, 3.756, 7.701], [0.607, 3.683, 11.228], [3.938, 10.218, 10.862], [2.192, 7.72, 11.913], [4.164, 3.02, 8.525], [9.964, 4.857, 11.274], [9.322, 10.304, 14.63], [4.05, 3.232, 5.377], [1.997, 6.171, 9.671], [5.555, 2.891, 5.962], [2.212, 7.927, 13.548], [9.461, 0.794, 8.808], [3.743, 1.508, 8.933], [9.966, 0.881, 7.278], [2.383, 1.319, 15.527], [0.534, 10.145, 6.966], [2.902, 4.169, 6.109], [2.411, 9.718, 8.705], [6.571, 6.326, 10.001], [6.595, 4.036, 5.449], [8.507, 4.086, 11.104], [0.008, 2.388, 7.002], [2.482, 0.663, 18.047], [5.838, 5.238, 12.217], [4.296, 6.828, 10.757], [1.195, 1.614, 12.983], [0.559, 6.25, 8.816], [9.084, 4.483, 6.048], [2.29, 0.046, 16.504], [1.488, 8.949, 7.619], [4.457, 3.913, 9.852], [8.576, 0.774, 6.468], [6.12, 1.372, 5.786], [6.996, 5.216, 7.749], [7.029, 0.372, 6.722], [2.768, 6.506, 11.035], [2.605, 8.134, 6.733], [6.599, 0.377, 8.347], [6.583, 7.89, 6.276], [4.832, 4.13, 16.096], [2.994, 9.024, 19.959], [6.486, 5.519, 23.615], [1.567, 0.271, 21.809], [4.444, 3.808, 19.511], [2.678, 9.018, 22.091], [8.269, 0.119, 18.01], [9.344, 3.77, 21.611], [0.989, 3.56, 18.364], [1.849, 5.405, 18.04], [2.944, 2.154, 19.989], [9.702, 3.754, 19.445], [4.044, 2.021, 23.579], [9.506, 7.266, 19.511], [0.091, 0.268, 23.196], [4.097, 0.272, 21.615], [9.292, 2.021, 23.57], [2.681, 2.021, 22.1], [7.928, 5.518, 22.087], [9.291, 5.524, 23.566], [6.487, 9.014, 23.616], [5.684, 0.323, 17.988], [1.235, 2.019, 23.623], [5.342, 0.265, 23.2], [4.094, 3.768, 21.616], [5.503, 5.56, 19.613], [3.468, 4.034, 17.656], [6.813, 3.766, 21.808], [4.158, 7.361, 19.482], [5.341, 7.266, 23.193], [5.634, 7.427, 17.992], [5.342, 3.767, 23.201], [7.93, 2.018, 22.093], [8.212, 5.405, 19.888], [2.973, 5.529, 19.94], [1.564, 3.769, 21.81], [5.971, 3.684, 17.874], [3.244, 6.97, 17.607], [9.341, 7.268, 21.604], [6.814, 0.267, 21.806], [0.142, 1.683, 19.566], [5.415, 2.03, 19.725], [6.977, 1.89, 18.298], [0.089, 3.769, 23.199], [4.541, 7.876, 16.126], [2.678, 5.521, 22.093], [1.233, 5.521, 23.617], [9.345, 0.273, 21.608], [8.579, 3.784, 17.764], [4.092, 7.266, 21.609], [6.486, 2.015, 23.619], [4.211, 0.238, 19.482], [0.113, 8.886, 19.257], [0.224, 5.696, 19.338], [9.57, 0.005, 19.53], [5.445, 9.091, 19.766], [10.257, 2.464, 15.573], [5.899, 5.741, 16.236], [8.166, 7.289, 18.007], [0.089, 7.268, 23.191], [8.115, 8.983, 20.011], [1.56, 7.269, 21.799], [4.044, 9.017, 23.566], [7.928, 9.018, 22.085], [6.892, 5.663, 18.16], [3.533, 9.501, 16.48], [6.812, 7.268, 21.798], [1.236, 9.016, 23.616], [6.841, 9.069, 18.285], [9.293, 9.019, 23.561], [4.042, 5.521, 23.571], [8.448, 4.623, 15.079], [1.159, 2.22, 14.619], [8.184, 2.119, 19.914], [6.34, 8.973, 16.116], [8.801, 3.129, 16.079], [4.512, 4.079, 11.541], [7.512, 1.899, 16.227], [6.087, 0.48, 13.46], [4.73, 2.56, 12.307], [10.169, 5.911, 14.905], [7.438, 0.021, 15.276], [9.695, 7.83, 15.302], [6.222, 7.929, 12.222], [3.821, 5.108, 14.676], [1.664, 2.031, 18.806], [0.815, 5.626, 16.495], [7.652, 4.77, 13.223], [5.812, 9.848, 11.559], [3.655, 7.949, 14.262], [1.556, 3.884, 14.16], [0.838, 9.801, 16.356]]}, "structure_after_r2SCAN": {"cell_angstrom": [10.5, 10.5, 29.0], "elements": "O O Si O O O O Si Si O O Si O O O Si O O Si Si Si O O Si O O O Si O O Si Si O O O O O Si Si O O O Si Si O O Si O O Si O O O O O O O O O Si O Si Si O O O O Si Si O O Si Hf O O O Hf Hf O O O Hf O Hf O Hf Hf O O Hf Hf O O O O Hf O O O O Hf Hf O Hf Hf O O O O O O O O O Hf Hf Hf Hf O O O O O Hf O O Hf O O O O Hf O O O Hf Hf O O O Hf O O O Al O O Al Al O O O In In O O O Al O In In O O O", "tags": "10001011101011000110110111110011001110110101000100010101111001010000100011221212111121222222212221121212211211221112122212211111111212221122122111111111111111111111", "positions_angstrom": [[9.527, 5.584, 12.659], [0.514, 7.755, 8.175], [7.578, 5.099, 6.214], [5.448, 2.96, 7.568], [9.546, 1.705, 11.428], [6.96, 9.418, 5.997], [1.538, 6.502, 13.74], [2.413, 5.128, 13.641], [2.898, 0.402, 9.771], [1.35, 4.02, 5.629], [5.563, 2.962, 14.582], [0.034, 3.964, 6.614], [1.57, 1.237, 10.339], [1.109, 9.117, 13.71], [3.249, 5.728, 5.86], [6.077, 6.374, 8.467], [7.47, 6.648, 5.64], [10.056, 6.022, 10.082], [0.669, 2.038, 11.447], [3.808, 7.034, 6.624], [8.206, 2.546, 11.269], [7.364, 2.014, 10.04], [5.039, 7.69, 5.795], [10.419, 9.349, 14.847], [2.968, 5.175, 11.982], [7.611, 10.004, 10.58], [7.292, 2.691, 12.664], [5.755, 6.73, 11.324], [6.71, 7.757, 7.901], [0.316, 5.029, 7.805], [7.863, 0.568, 9.414], [5.779, 2.113, 13.249], [4.504, 6.445, 7.998], [2.979, 3.756, 7.701], [0.556, 3.719, 11.143], [3.878, 10.237, 10.873], [2.105, 7.771, 11.705], [4.164, 3.02, 8.525], [9.91, 4.885, 11.22], [9.306, 10.402, 14.349], [4.05, 3.232, 5.377], [2.03, 6.139, 9.56], [5.555, 2.891, 5.962], [2.167, 7.996, 13.333], [9.461, 0.794, 8.808], [3.743, 1.508, 8.933], [9.966, 0.881, 7.278], [2.429, 1.418, 15.318], [0.534, 10.145, 6.966], [2.902, 4.169, 6.109], [2.411, 9.718, 8.705], [6.565, 6.327, 10.0], [6.595, 4.036, 5.449], [8.457, 4.132, 11.009], [0.008, 2.388, 7.002], [2.473, 0.725, 17.808], [5.752, 5.279, 12.181], [4.286, 6.927, 10.696], [1.181, 1.635, 12.87], [0.559, 6.25, 8.816], [9.084, 4.483, 6.048], [2.3, 0.123, 16.265], [1.488, 8.949, 7.619], [4.466, 3.959, 9.807], [8.576, 0.774, 6.468], [6.12, 1.372, 5.786], [6.996, 5.216, 7.749], [7.029, 0.372, 6.722], [2.763, 6.546, 10.914], [2.605, 8.134, 6.733], [6.599, 0.377, 8.347], [6.583, 7.89, 6.276], [4.774, 4.197, 15.915], [2.943, 9.079, 19.696], [6.436, 5.577, 23.362], [1.517, 0.329, 21.556], [4.402, 3.86, 19.283], [2.628, 9.076, 21.838], [8.223, 0.168, 17.735], [9.294, 3.827, 21.358], [0.949, 3.624, 18.151], [1.807, 5.461, 17.812], [2.896, 2.216, 19.742], [9.671, 3.808, 19.217], [3.994, 2.079, 23.326], [9.454, 7.335, 19.263], [0.042, 0.325, 22.943], [4.047, 0.329, 21.362], [9.243, 2.078, 23.318], [2.631, 2.078, 21.847], [7.878, 5.576, 21.834], [9.241, 5.581, 23.314], [6.438, 9.072, 23.363], [5.635, 0.38, 17.736], [1.185, 2.077, 23.37], [5.293, 0.323, 22.947], [4.045, 3.826, 21.363], [5.455, 5.619, 19.376], [3.407, 4.064, 17.445], [6.764, 3.824, 21.555], [4.108, 7.417, 19.238], [5.291, 7.324, 22.941], [5.591, 7.485, 17.767], [5.292, 3.825, 22.948], [7.88, 2.076, 21.84], [8.161, 5.471, 19.639], [2.921, 5.592, 19.694], [1.514, 3.827, 21.557], [5.937, 3.756, 17.64], [3.218, 6.996, 17.353], [9.292, 7.325, 21.351], [6.764, 0.325, 21.553], [0.106, 1.726, 19.304], [5.376, 2.086, 19.477], [6.928, 1.945, 18.055], [0.039, 3.826, 22.946], [4.521, 7.9, 15.884], [2.628, 5.578, 21.84], [1.184, 5.579, 23.364], [9.296, 0.33, 21.356], [8.541, 3.812, 17.562], [4.042, 7.324, 21.356], [6.437, 2.073, 23.367], [4.164, 0.288, 19.231], [0.056, 8.951, 18.993], [0.17, 5.769, 19.077], [9.516, 0.067, 19.273], [5.396, 9.153, 19.522], [10.268, 2.495, 15.467], [5.83, 5.825, 15.992], [8.123, 7.34, 17.752], [0.039, 7.326, 22.938], [8.066, 9.043, 19.753], [1.511, 7.327, 21.546], [3.994, 9.074, 23.313], [7.878, 9.075, 21.832], [6.844, 5.732, 17.936], [3.501, 9.534, 16.23], [6.762, 7.326, 21.545], [1.186, 9.073, 23.363], [6.791, 9.119, 18.043], [9.243, 9.077, 23.308], [3.992, 5.579, 23.318], [8.407, 4.684, 14.976], [1.143, 2.29, 14.474], [8.14, 2.149, 19.664], [6.312, 9.0, 15.883], [8.792, 3.165, 15.894], [4.459, 4.112, 11.49], [7.488, 1.955, 15.991], [6.055, 0.518, 13.357], [4.67, 2.57, 12.199], [10.083, 6.04, 14.736], [7.453, 0.048, 15.103], [9.668, 7.966, 15.144], [6.229, 7.952, 12.195], [3.713, 5.165, 14.537], [1.627, 2.086, 18.553], [0.78, 5.67, 16.259], [7.553, 4.819, 13.165], [5.775, 9.862, 11.512], [3.626, 7.989, 14.009], [1.445, 3.958, 13.958], [0.819, 9.942, 16.107]]}, "run_times": ["melt and quench of 2 cells with the learned potential PET-MAD, 64 runs (164 atoms): 1,983 to 5,738 s each on 4 vCPUs (AMD EPYC, Intel Xeon).", "r²SCAN relaxation, 128 runs (164 atoms): 97 to 1,461 s each on 16 vCPUs (AMD EPYC, Intel Xeon).", "HSE06 single point, 4 runs (164 atoms): 412 to 609 s each on 16 vCPUs (AMD EPYC)."]}